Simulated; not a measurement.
{"formula": "RbAgCrO4", "space_group": "P31c", "property": "band gap", "method": {"name": "HSE06, without phonons or spin–orbit coupling, but for the values that name the coupling", "program": "dft", "known_error": "We have no test on chromates, and in our tests on 35 oxides of other early transition metals with wide gaps, HSE06 lay 1.0 eV above the measured edge of absorption on average."}, "notes": ["The chromate ion also absorbs light below this gap, by an excitation within the ion, so the gap is no edge of absorption.", "HSE06's band edges were sought on its k-mesh, at points where the ground state's bands lie at or near their edges, and where its own levels pointed to a narrower gap. So a place that symmetry doesn't fix is usually taken from those bands, and is only rough.", "The change that spin–orbit coupling makes to the gap is from HSE06 made self-consistent with it.", "Coordinates of k are in the reciprocal axes of the conventional cell."], "structure": {"cell": {"a": 5.648, "c": 9.281}, "sites": [["Rb", "2a", 0, 0, 0], ["Ag", "2b", "1/3", "2/3", 0.2273], ["Cr", "2b", "1/3", "2/3", 0.7997], ["O", "2b", "1/3", "2/3", 0.9759], ["O", "6c", 0.0806, 0.3712, 0.7418]], "relaxed_in": "r²SCAN", "starting_structure": "a calculated one, made by putting other elements into a structure from the Materials Project or the Crystallography Open Database and relaxing it with the learned potential PET-OMat"}, "values": {"band_gap_eV": 3.57, "gap_type": "direct", "valence_top_at": "near k = (0.37, 0.25, 0.33)", "conduction_bottom_at": "near k = (0.37, 0.25, 0.33)", "least_direct_gap_eV": 3.57, "band_gap_with_spin_orbit_eV": 3.46, "valence_top_with_spin_orbit_at": "near k = (0.33, 0.33, 0.17)", "conduction_bottom_with_spin_orbit_at": "near k = (0.33, 0.33, 0.17)", "least_direct_gap_with_spin_orbit_eV": 3.46}, "ground_state": {"method": "r²SCAN", "program": "dft", "energy_above_hull_meV_per_atom": 24, "band_gap_eV": 2.43, "magnetic_order": "none"}, "notes_on_the_results": {"notes": ["The valence bands are as high at a point near k = (0.53, −0.06, 0.45), to within 0.01 eV."]}, "run_times": {"this_property": ["HSE06 single point with band energies (14 atoms, 48 k-points, bands at 6 k-points): 55 s on 16 vCPUs (Intel Xeon).", "r²SCAN+SOC single point with band energies (14 atoms, 24 k-points, with a search for the band edges over many further k-points): 10 s on 16 vCPUs (AMD EPYC).", "HSE06+SOC single point with band energies (14 atoms, 48 k-points, bands at 5 k-points): 3.5 min on 32 vCPUs (Intel Xeon).", "Together these used 2.2 vCPU-hours."]}}